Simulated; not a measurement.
{"formula": "Co5GaB2", "space_group": "Immm", "property": "magnetic moments under pressure", "method": {"name": "r²SCAN, from cells of slightly less and more volume with the shape and atoms relaxed, at 0 K", "program": "dft", "known_error": "In our tests of r²SCAN on three strongly magnetic metals, the net moment's fall with pressure was within 12% of the measured one in two of them, but three times too small in YFe₂, and in 29 crystals whose d ln m/d ln V was 1 or more, another meta-GGA found no magnetic order in half, and typically differed by a factor of two in the rest."}, "notes": ["The remaining notes are on the crystal's structure and ground state.", "r²SCAN puts the magnetic metals Cr, Fe and Co too low in energy beside many of their compounds, so one that has been made can seem unstable, most of all where that element is among its competing phases.", "r²SCAN can give a metal moments that are too large, or that the real one lacks, and can choose the wrong order."], "values": {"log_moment_slope_with_log_volume": 1.16, "hydrostatic_bulk_modulus_GPa": 205}, "structure": {"cell": {"a": 2.799, "b": 5.481, "c": 10.281}, "sites": [["Co", "2a", 0, 0, 0], ["Co", "8l", 0, 0.252, 0.3529], ["Ga", "2d", 0.5, 0, 0.5], ["B", "4i", 0, 0, 0.2082]], "relaxed_in": "r²SCAN", "starting_structure": "a calculated one from the Alexandria database"}, "ground_state": {"method": "r²SCAN", "program": "dft", "energy_above_hull_meV_per_atom": 76, "magnetic_order": "ferromagnetic"}, "notes_on_the_results": {"notes": ["With 2% less and more volume (steps of 0.02 in ln V), and the shape and atoms relaxed, in the same magnetic order, the pressure changes by +4.30 and −3.89 GPa, which is a bulk modulus of 205 GPa. Each 1% of volume changes a by 0.50%, b by 0.31% and c by 0.19%.", "The integral of the spin density's size, which is 0.92 μB per atom, changes by −2.32% when squeezed and by +2.32% when stretched, so d ln m/d ln V is 1.16. The net moment changes by −0.124 and +0.127 μB per formula unit."]}, "run_times": {"this_property": ["r²SCAN relaxation in a fixed cell, 6 runs (8 atoms, 1,080 k-points, spin-polarised): from 17 s (3 steps) to 37 s (4 steps) on 16 vCPUs, summing to 2.4 min."]}}